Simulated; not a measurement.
{"formula": "La2Rh3AlSi4", "space_group": "P-4m2", "property": "electric field gradients and quadrupole couplings", "method": {"name": "r²SCAN", "program": "dft", "known_error": "In our tests on 74 crystals, 83 quadrupole couplings of various elements lay typically 10% from the measured ones, and within 25% four times in five, though small ones can be far off."}, "notes": ["The gradients are for atoms at rest. Vzz is the tensor's principal value of largest size. A coupling is the size of eQVzz/h, for the isotope's tabulated quadrupole moment Q (Stone, IAEA, INDC(NDS)-0833, 2021). A site's number counts its element's sites in the structure's order."], "structure": {"cell": {"a": 4.19, "c": 10.227}, "sites": [["La", "2g", 0, 0.5, 0.2579], ["Rh", "1a", 0, 0, 0], ["Rh", "2g", 0, 0.5, 0.619], ["Al", "1b", 0.5, 0.5, 0], ["Si", "1c", 0.5, 0.5, 0.5], ["Si", "1d", 0, 0, 0.5], ["Si", "2g", 0, 0.5, 0.8585]], "relaxed_in": "r²SCAN", "starting_structure": "a calculated one from the Alexandria database"}, "values": {"sites": {"La": {"Vzz_1e21_V_per_m2": 5.8, "asymmetry": 0.54, "isotope": "139La", "quadrupole_coupling_size_MHz": 28.9, "highest_NQR_line_MHz": 6.0}, "Rh1": {"Vzz_1e21_V_per_m2": -2.87, "asymmetry": 0.0}, "Rh2": {"Vzz_1e21_V_per_m2": 1.12, "asymmetry": 0.39}, "Al": {"Vzz_1e21_V_per_m2": -1.34, "asymmetry": 0.0, "Vzz_axis": "along c", "isotope": "27Al", "quadrupole_coupling_size_MHz": 4.74, "highest_NQR_line_MHz": 1.42}, "Si1": {"Vzz_1e21_V_per_m2": -2.67, "asymmetry": 0.0}, "Si2": {"Vzz_1e21_V_per_m2": -2.28, "asymmetry": 0.0}, "Si3": {"Vzz_1e21_V_per_m2": -0.56, "asymmetry": 0.54}}}, "ground_state": {"method": "r²SCAN", "program": "dft", "energy_above_hull_meV_per_atom": 70, "magnetic_order": "none"}, "notes_on_the_results": {"notes": ["By Löwdin's projections, Al's p orbital along the axis of Vzz holds 0.77 electrons, and the two across it 0.72 each on average. These counts move charge from anions to cations, so they compare only between sites with like neighbours, and to about 0.03 electron. In our tests an imbalance of under 0.2 electron followed the gradient poorly.", "At La, Rh1, Rh2, Si1, Si2 and Si3, a coarser mesh of k-points may change the gradient by up to a quarter, or by 0.04 × 10²¹ V/m² where it is small."]}, "run_times": {"this_property": ["r²SCAN single point with electric field gradients (10 atoms, 2,250 k-points): 22 s on 16 vCPUs (AMD EPYC).", "r²SCAN single point with electric field gradients (10 atoms, 1,024 k-points): 31 s on 4 vCPUs (AMD EPYC).", "r²SCAN single point (10 atoms, 486 k-points): 35 s on 4 vCPUs (AMD EPYC).", "Together these used 10 vCPU-minutes."]}}